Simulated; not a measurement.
{"formula": "Ge4Se3S", "space_group": "P-1", "property": "core-level shift in X-ray photoemission", "of": {"line": "Ge 3d", "reference": "germanium, in space group 227"}, "method": {"name": "r²SCAN without spin–orbit coupling, with a core electron taken out of one atom in a supercell of 64 atoms, and the valence electrons relaxed (ΔSCF). Our own script subtracts the reference crystal's result", "program": "VASP 6.6.1, with our DFT code and pydefect 0.10.1 for a charged supercell's images", "known_error": "In our tests on 31 lines of mostly covalent crystals with a gap and no oxygen or halogen, it missed the measured shifts by 0.3 eV on average, usually too high, and by about 0.9 in diamond, AlN and ZnS, while in ionic oxides most shifts were about 1 eV too high."}, "notes": ["The hole leaves the supercell charged. The screening part includes a correction of +0.15 eV for its periodic images, with the electrons' permittivity of 11.8 to 12.9 that our DFT code gives in r²SCAN.", "Counted from the valence band's top, as the known error's measurements of such crystals are too, a shift tells as much of that top as of the atom's charge. Counted from the Fermi level, as most spectra are, the line would lie higher by up to that top's real distance from the conduction band. The top is r²SCAN's, whose error differs between kinds of state, so a small shift between two crystals with unlike tops may be the functional's.", "The reference is counted from its valence band's top, so the shift is higher than it would be from its Fermi level, by up to its gap. The reference's hole is corrected for its periodic images, and that is subtracted with it.", "The sites of Ge are numbered as the structure lists them, and a value without a site is the mean over its atoms.", "A positive shift is a higher binding energy than the reference's. The initial-state part is from the level's depth in the ground state, and the screening part is positive where the hole is screened less well than in the reference. Satellites, vibrations and surfaces are left out.", "The level's depth is from the crystal's own cell, and the screening part from two runs of the supercell with the same settings, with the hole and without. There the hole's atom is a species of its own, and the others may have softer PAW files.", "The reference was calculated at its measured structure.", "The remaining notes are on the crystal's structure and ground state.", "The gap in r²SCAN+rVV10 is typically 20 to 30% too narrow, by our tests."], "structure": {"cell": {"a": 5.877, "b": 5.877, "c": 11.481, "alpha": 101.78, "beta": 102.24, "gamma": 100.62}, "sites": [["Ge", "2i", 0.1279, 0.2457, 0.1247], ["Ge", "2i", 0.2415, 0.6162, 0.6207], ["Ge", "2i", 0.244, 0.8698, 0.3799], ["Ge", "2i", 0.3624, 0.255, 0.8678], ["Se", "2i", 0.2074, 0.6968, 0.1511], ["Se", "2i", 0.2975, 0.8065, 0.8499], ["Se", "2i", 0.3034, 0.2988, 0.3547], ["S", "2i", 0.1889, 0.2113, 0.6501]], "relaxed_in": "r²SCAN+rVV10", "starting_structure": "an ordered model of a disordered alloy, made by putting other elements into a structure from the Materials Project or the Crystallography Open Database and relaxing it with the learned potential PET-OMat"}, "values": {"binding_energy_from_the_valence_band_top_eV": 29.83, "binding_energy_shift_eV": 0.47, "initial_state_part_eV": 0.07, "screening_part_eV": 0.4, "binding_energy_from_the_valence_band_top_by_site_eV": {"Ge1": 29.76, "Ge2": 29.86, "Ge3": 29.88, "Ge4": 29.84}, "binding_energy_shift_by_site_eV": {"Ge1": 0.4, "Ge2": 0.5, "Ge3": 0.52, "Ge4": 0.48}, "initial_state_part_by_site_eV": {"Ge1": 0.02, "Ge2": 0.1, "Ge3": 0.1, "Ge4": 0.06}, "screening_part_by_site_eV": {"Ge1": 0.38, "Ge2": 0.4, "Ge3": 0.41, "Ge4": 0.42}, "counted_from": "the valence band's top", "reference_counted_from": "the valence band's top"}, "ground_state": {"method": "r²SCAN+rVV10", "program": "our DFT code", "energy_above_hull_meV_per_atom": 31, "magnetic_order": "none"}, "run_times": {"this_property": ["Our DFT code, r²SCAN DFPT permittivity and Born charges with their ground state (16 atoms, 108 k-points, 256-point k-mesh for the density and further k-points of its own for the field's response): 8.9 min on 16 vCPUs (AMD EPYC).", "pydefect, image-charge correction, 2 runs: 2 to 3 s each on 4 vCPUs (AMD EPYC).", "Our DFT code, r²SCAN DFPT permittivity and Born charges with their ground state (2 atoms, 9×9×9 k-mesh, further k-points of its own for the field's response): 6 s on 4 vCPUs (AMD EPYC).", "Its runs, timed or not, include those on its reference."]}}